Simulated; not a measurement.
{"property": "adsorption energy", "adsorbate": "HCOOH", "adsorbate_name": "formic acid", "adsorbate_formula": "CH2O2", "surface": "bare monoclinic HfO₂(001)", "series": ["Adsorption of HCOOH on monoclinic HfO₂(001), changing how the surface is ended"], "definition": "The energy of the slab with one adsorbate, less those of the relaxed clean slab and the free adsorbate, so that a negative one means binding. It has no zero-point, thermal or spin–orbit term.", "method": "Plane-wave PAW DFT, with a dipole correction and Gaussian smearing of 0.01 eV, extrapolated to none. r²SCAN+rVV10 relaxed the slabs at a cutoff of 570 eV with the Γ point. rev-vdW-DF2, RPBE-D3, HSE06-D3 and ωB97M-V are self-consistent single points on those structures, at 510 eV (570 for ωB97M-V). D3 is the dftd3 library's, with zero damping for RPBE and Becke–Johnson damping for HSE06. The free adsorbate is in a box, at Γ. The DFT code's cutoffs are the middle of a smooth edge, and its single points have its search for lower electronic states. The slab's runs have no spin, and that with the adsorbate was tested for a magnetic state.", "slab": "The slab was cut from the bulk crystal, with 4 trilayers, of which the lowest is held. Its back is bare and relaxed. Its cell has 64 O and 32 Hf, and one adsorbate on one side, which is 0.95 per nm².", "search": "The learned potential PET-MAD with D3 proposed poses from 80 starts and 48 further moves, and a second search proposed other sites for a product. DFT took a few steps in 13 trials, and went on to relax 7. The search was for the whole molecule, and didn't look for its reactions, whose products may lie much lower. Starts were put in contact, so a barrier may lie between the gas and a structure here.", "known_errors": "Against 25 measured energies of small molecules on bare MgO, TiO₂ and ZnO, r²SCAN+rVV10 passed our check. It missed them by 0.12 eV on average (20% of their mean), always binding too strongly, and changes between like cases by 0.08 eV (23%). The other methods' errors in the energies were 9% in rev-vdW-DF2, 17% in RPBE-D3, 24% in HSE06-D3 and 19% in ωB97M-V. In 76 adsorptions of molecules on silicon and, less often, its oxide and nitride, mostly weak ones, the mean differences from our values corrected to CCSD(T) were 8% (0.05 eV) for r²SCAN+rVV10, 10% for rev-vdW-DF2, 12% for ωB97M-V, 15% for RPBE-D3 and 17% for HSE06-D3. In 70 random cases, two searches that were at least as thorough as this one differed by over 0.05 eV in five (by up to 1.2 eV, or about 50%), and in a sixth only one of them found a minimum with the molecule whole. So a lower structure is missed in a few per cent or more. In 25 cases, 1.3 to 2 times the area moved the energy by 0.02 eV on average (1%), and 0.19 at most. In 27 cases on nine crystalline faces, a slab half as thick again moved it by 0.01 eV on average (1%) and 0.08 at most, but on rutile TiO₂(110) the thickness moved it by up to 0.3 eV (12%).", "notes": ["The energies here count from a higher, metastable form."], "adsorption_energy_eV": {"r²SCAN+rVV10": -2.88, "rev-vdW-DF2": -2.4, "RPBE-D3": -1.86, "HSE06-D3": -2.88, "ωB97M-V": -2.91}, "agreement": "The 5 functionals agree on the sign. They span 1.05 eV, or 36% of r²SCAN+rVV10's value.", "lower_product_from_another_start": {"about": "So in r²SCAN+rVV10 the whole adsorbate is at best metastable. The barrier to this wasn't calculated and may be high, and other products may lie lower.", "binding": "It is split into CHO2 (bonded to the surface's Hf) and H (bonded to the surface's O). Within the adsorbate 1 O–H bond opened. Within the slab 1 Hf–O bond opened and 1 Hf–O bond formed.", "energy_from_the_same_zero_eV": {"r²SCAN+rVV10": -3.48, "rev-vdW-DF2": -2.95, "RPBE-D3": -2.49, "HSE06-D3": -3.39, "ωB97M-V": -3.51}}, "in_r²SCAN+rVV10": {"geometry": {"about": "A bond here is a distance within 0.4 Å of the sum of two covalent radii, or 0.3 Å with H.", "binding": "2 of its O are each bonded to 1 Hf of the surface; its C is bonded to 1 O of the surface. It donates 1 hydrogen bond. Within the slab 1 Hf–O bond opened and 1 Hf–O bond formed.", "bonds_to_the_surface": {"adsorbate O (which had bonds to 1 C) to surface Hf (which had bonds to 5 O)": {"ang": [1.99], "bond_index_ICOBI": [0.79]}, "adsorbate O (which had bonds to 1 C and 1 H) to surface Hf (which had bonds to 6 O)": {"ang": [2.28], "bond_index_ICOBI": [0.34]}, "adsorbate C (which had bonds to 1 H and 2 O) to surface O (which had bonds to 2 Hf)": {"ang": [1.4], "bond_index_ICOBI": [0.94]}}, "hydrogen_bonds_ang": [{"adsorbate O–H···O": 2.18}], "height_of_its_lowest_O_over_the_outermost_O_ang": 0.6, "its_most_changed_bonds_free_and_adsorbed_ang": {"C–O": [[1.197, 1.338], [1.343, 1.471]], "O–H": [[0.97, 0.978]], "C–H": [[1.098, 1.093]]}, "largest_move_in_the_slab_but_for_H_ang": {"O": 1.71}, "shortest_distance_to_its_periodic_images_ang": 8.12}, "parts_of_the_energy_eV": {"straining_the_slab": 1.52, "straining_the_adsorbate": 2.49, "joining_the_two_in_those_shapes": -6.89}, "rVV10's_term_within_the_whole_eV": -0.32, "bader_charges_e": {"net_on_the_adsorbate's_atoms": -0.12, "at_its_closest_bonds_before_and_after": {"adsorbate O (which had bonds to 1 C)": [-1.21, -1.3], "surface Hf (which had bonds to 5 O)": [2.65, 2.64], "adsorbate O (which had bonds to 1 C and 1 H)": [-1.15, -1.16], "surface Hf (which had bonds to 6 O)": [2.67, 2.72]}}, "dipole_of_the_free_adsorbate_debye": 1.55, "shift_of_the_vacuum_level_on_adsorption_eV": -0.13, "vibrations": {"about": "Harmonic and unscaled. The slab is fixed but for atoms bonded to the adsorbate (unless 6.5 or more times as heavy as their partner), so some modes are partly the slab's. The zero-point change is with all of it fixed. The adsorbed list has only modes with over 12% of their kinetic energy on the adsorbate. Modes against the surface are rough, and those under 100 cm⁻¹ aren't listed.", "free_per_cm": [3706, 3030, 1809, 1400, 1300, 1117, 1044, 693, 631], "adsorbed_per_cm": [3522, 3059, 1398, 1309, 1281, 1184, 1005, 876, 762, 695, 589, 537, 404, 345, 279, 180, 167, 153], "change_of_zero_point_energy_on_adsorption_eV": 0.1}, "other_relaxed_structures": [{"binding": "1 of its O is bonded to 2 Hf of the surface; 1 of its O is bonded to 1 Hf of the surface; its C is bonded to 1 O of the surface. It donates 1 hydrogen bond. Within the slab 1 Hf–O bond opened.", "closest_bonds": ["adsorbate O (which had bonds to 1 C) to surface Hf (which had bonds to 6 O), 2.12 Å", "adsorbate O (which had bonds to 1 C) to surface Hf (which had bonds to 5 O), 2.23 Å"], "energy_from_the_same_zero_eV": -2.88}], "structure": {"about": "In Å, from the slab's nearest atom, with z along the outward normal.", "cell_ang": [[10.179, 0.0, 0.0], [0.0, 10.368, 0.0], [0.0, 0.0, 27.0]], "adsorbate": ["O -1.49 -1.48 0.66", "C -1.10 -0.07 0.86", "O -2.15 0.69 0.51", "H -2.47 -1.56 0.66", "H -0.80 0.07 1.90"], "nearest_atoms_of_the_slab": ["O 0.00 0.00 0.00", "Hf -3.40 1.45 -0.83", "O -4.30 -2.54 -0.01", "Hf -0.16 -1.76 -1.17", "O -1.84 -2.77 -1.72", "O -2.03 2.59 -1.65", "O 0.88 -3.05 -0.05", "Hf -3.21 -3.93 -0.93", "O -4.61 2.64 0.07", "O -4.03 -0.19 -1.90", "O 0.64 2.70 -0.01", "Hf 1.69 1.18 -0.85", "O -1.26 -0.57 -2.80", "Hf -5.60 -1.33 -1.11", "O -1.78 -5.19 -0.23", "O 1.22 -0.43 -2.18", "Hf -0.57 3.85 -1.08"]}}, "orbital_levels_from_the_vacuum_eV": {"about": "A thin slab's edges differ from a thick crystal's, and may be those of either face. An empty level within 1.2 eV of the vacuum is left out.", "r²SCAN+rVV10": {"clean_slab_over_the_whole_zone": {"highest_filled": -7.39, "lowest_empty": -3.16}, "free_adsorbate": {"highest_filled": -7.23}, "with_the_adsorbate_on_the_mesh": {"highest_filled": -7.27, "lowest_empty": -3.02, "shares_of_those_on_the_adsorbate": [0.0, 0.0]}}, "HSE06": {"clean_slab_over_the_whole_zone": {"highest_filled": -8.09, "lowest_empty": -2.76}, "free_adsorbate": {"highest_filled": -8.21}, "with_the_adsorbate_on_the_mesh": {"highest_filled": -8.01, "lowest_empty": -2.65, "shares_of_those_on_the_adsorbate": [0.0, 0.0]}}}, "runs_below": "They are those on the slab with its adsorbate, and any that ran out of memory. The references' had like inputs, and are left out with their warnings. The first steps were stopped after six on purpose, which the DFT code can call a failure.", "run_times": ["search for poses with the learned potential PET-MAD-S 1.6.0 and D3 (101 atoms): 764 s on 16 vCPUs (Intel Xeon).", "r²SCAN+rVV10 first steps from several poses in the DFT code, 4 runs (101 atoms): 207 to 344 s each on 8 vCPUs (AMD EPYC, Intel Xeon).", "r²SCAN+rVV10 relaxation, 5 runs (101 atoms): 86 to 184 s each on 8 vCPUs (AMD EPYC, Intel Xeon).", "relaxations with a learned potential, and not DFT (101 atoms): 26 s on one shared H100.", "r²SCAN+rVV10 forces at displaced structures, for vibrations, in the DFT code (101 atoms): 2,145 s on 8 vCPUs (Intel Xeon).", "r²SCAN+rVV10 single point, 3 runs (101 atoms): 191 to 675 s each on 8 vCPUs (AMD EPYC, Intel Xeon).", "rev-vdW-DF2 and RPBE single points, 2 runs (101 atoms): 37 to 48 s each on 8 vCPUs (AMD EPYC, Intel Xeon).", "HSE06 single point, 2 runs (101 atoms): 758 to 849 s each on 8 vCPUs (Intel Xeon).", "ωB97M-V single point, 2 runs (101 atoms): 2,451 to 3,760 s each on 8 vCPUs (AMD EPYC, Intel Xeon)."]}